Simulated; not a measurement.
{"formula": "CdIn2S4", "space_group": "Fd-3m", "property": "permittivity and refractive index", "units": {}, "notes": ["The starting structure is a measured one from the Crystallography Open Database, with 14 atoms in the primitive cell.", "It is calculated as a normal spinel, with all the Cd on the tetrahedral sites. Real samples can be partly inverted.", "A method without structure_from relaxed the crystal itself. Its time sums all of its runs on this crystal, with any search of magnetic orders. A method with structure_from starts from that ground state, whose runs its time leaves out, and so does one with relaxed_again_from, which then relaxes the crystal by its own method. Runs on elements and free atoms, which many crystals share, are mostly left out too. Machines differ, so like runs' times can differ severalfold. K-points are counted before symmetry."], "notes_on_several_methods": [{"methods": ["B3LYP", "HSE06", "HSE06+D3", "HSEsol", "PBE0", "r²SCAN0", "r²SCANh"], "note": "The force constants come from a coarser k-mesh than usual, and are corrected by the change that r²SCAN shows between the two."}], "caution": "Some of these results are doubtful; see the notes after them.", "calculated": {"the local density approximation": [{"method": "LDA", "program": "our DFT code", "structure_from": "LDA", "calculation": "the dielectric response", "qualified_as": {"refractive index": "of the electrons alone, at long wavelengths", "birefringence": "of the electrons alone, at long wavelengths; in size"}, "caution": "Some of these results are doubtful; see the notes after them.", "values": {"static permittivity": 13.2, "electronic permittivity": 7.51, "refractive index": 2.74, "birefringence": 0.0}, "vCPU_hours": 0.25, "longest_run": "Our DFT code, LDA DFPT Γ-point phonons, permittivity and Born charges with their ground state (14 atoms, 4×4×4 k-mesh, 8×8×8 k-mesh for the field's response in a reduced basis): 57 s on 16 vCPUs (AMD EPYC)", "notes_on_the_results": {"notes": ["In LDA, whose gaps are usually too narrow, the least direct gap is only 1.33 eV, so the index and the figures that follow from it may be too large."]}}], "GGAs": [{"method": "BLYP", "program": "our DFT code", "structure_from": "BLYP", "calculation": "the dielectric response", "qualified_as": {"refractive index": "of the electrons alone, at long wavelengths", "birefringence": "of the electrons alone, at long wavelengths; in size"}, "caution": "Some of these results are doubtful; see the notes after them.", "values": {"static permittivity": 16.2, "electronic permittivity": 7.85, "refractive index": 2.8, "birefringence": 0.0}, "vCPU_hours": 0.4, "longest_run": "Our DFT code, BLYP DFPT Γ-point phonons, permittivity and Born charges with their ground state (14 atoms, 5×5×5 k-mesh, 10×10×10 k-mesh for the field's response in a reduced basis): 89 s on 16 vCPUs (AMD EPYC)", "notes_on_the_results": {"notes": ["In BLYP, whose gaps are usually too narrow, the least direct gap is only 0.70 eV, so the index and the figures that follow from it may be too large."]}}, {"method": "PBE", "program": "our DFT code", "structure_from": "PBE", "calculation": "the dielectric response", "qualified_as": {"refractive index": "of the electrons alone, at long wavelengths", "birefringence": "of the electrons alone, at long wavelengths; in size"}, "caution": "Some of these results are doubtful; see the notes after them.", "values": {"static permittivity": 14.3, "electronic permittivity": 7.3, "refractive index": 2.7, "birefringence": 0.0}, "vCPU_hours": 0.63, "longest_run": "Our DFT code, PBE DFPT Γ-point phonons, permittivity and Born charges with their ground state (14 atoms, 4×4×4 k-mesh, 8×8×8 k-mesh for the field's response in a reduced basis): 2.4 min on 16 vCPUs (Intel Xeon)", "notes_on_the_results": {"notes": ["In PBE, whose gaps are usually too narrow, the least direct gap is only 1.14 eV, so the index and the figures that follow from it may be too large."]}}, {"method": "PBEsol", "program": "our DFT code", "structure_from": "PBEsol", "calculation": "the dielectric response", "qualified_as": {"refractive index": "of the electrons alone, at long wavelengths", "birefringence": "of the electrons alone, at long wavelengths; in size"}, "caution": "Some of these results are doubtful; see the notes after them.", "values": {"static permittivity": 13.4, "electronic permittivity": 7.37, "refractive index": 2.71, "birefringence": 0.0}, "vCPU_hours": 0.26, "longest_run": "Our DFT code, PBEsol DFPT Γ-point phonons, permittivity and Born charges with their ground state (14 atoms, 4×4×4 k-mesh, 8×8×8 k-mesh for the field's response in a reduced basis): 58 s on 16 vCPUs (AMD EPYC)", "notes_on_the_results": {"notes": ["In PBEsol, whose gaps are usually too narrow, the least direct gap is only 1.30 eV, so the index and the figures that follow from it may be too large."]}}, {"method": "revPBE", "program": "our DFT code", "structure_from": "revPBE", "calculation": "the dielectric response", "qualified_as": {"refractive index": "of the electrons alone, at long wavelengths", "birefringence": "of the electrons alone, at long wavelengths; in size"}, "caution": "Some of these results are doubtful; see the notes after them.", "values": {"static permittivity": 14.8, "electronic permittivity": 7.22, "refractive index": 2.69, "birefringence": 0.0}, "vCPU_hours": 0.52, "longest_run": "Our DFT code, revPBE DFPT Γ-point phonons, permittivity and Born charges with their ground state (14 atoms, 4×4×4 k-mesh, 8×8×8 k-mesh for the field's response in a reduced basis): 2.0 min on 16 vCPUs (AMD EPYC)", "notes_on_the_results": {"notes": ["In revPBE, whose gaps are usually too narrow, the least direct gap is only 1.11 eV, so the index and the figures that follow from it may be too large."]}}, {"method": "RPBE", "program": "our DFT code", "structure_from": "RPBE", "calculation": "the dielectric response", "qualified_as": {"refractive index": "of the electrons alone, at long wavelengths", "birefringence": "of the electrons alone, at long wavelengths; in size"}, "caution": "Some of these results are doubtful; see the notes after them.", "values": {"static permittivity": 15.0, "electronic permittivity": 7.19, "refractive index": 2.68, "birefringence": 0.0}, "vCPU_hours": 0.28, "longest_run": "Our DFT code, RPBE DFPT Γ-point phonons, permittivity and Born charges with their ground state (14 atoms, 4×4×4 k-mesh, 8×8×8 k-mesh for the field's response in a reduced basis): 64 s on 16 vCPUs (AMD EPYC)", "notes_on_the_results": {"notes": ["In RPBE, whose gaps are usually too narrow, the least direct gap is only 1.10 eV, so the index and the figures that follow from it may be too large."]}}], "GGAs with dispersion forces": [{"method": "PBE+D3", "program": "our DFT code", "structure_from": "PBE+D3", "calculation": "the dielectric response", "qualified_as": {"refractive index": "of the electrons alone, at long wavelengths", "birefringence": "of the electrons alone, at long wavelengths; in size"}, "caution": "Some of these results are doubtful; see the notes after them.", "values": {"static permittivity": 13.3, "electronic permittivity": 7.15, "refractive index": 2.67, "birefringence": 0.0}, "vCPU_hours": 0.25, "longest_run": "Our DFT code, PBE+D3 DFPT Γ-point phonons, permittivity and Born charges with their ground state (14 atoms, 4×4×4 k-mesh, 8×8×8 k-mesh for the field's response in a reduced basis): 57 s on 16 vCPUs (AMD EPYC)", "notes_on_the_results": {"notes": ["In PBE+D3, whose gaps are usually too narrow, the least direct gap is only 1.36 eV, so the index and the figures that follow from it may be too large."]}}, {"method": "revPBE+D3", "program": "our DFT code", "structure_from": "revPBE+D3", "calculation": "the dielectric response", "qualified_as": {"refractive index": "of the electrons alone, at long wavelengths", "birefringence": "of the electrons alone, at long wavelengths; in size"}, "caution": "Some of these results are doubtful; see the notes after them.", "values": {"static permittivity": 12.9, "electronic permittivity": 6.94, "refractive index": 2.63, "birefringence": 0.0}, "vCPU_hours": 0.29, "longest_run": "Our DFT code, revPBE+D3 DFPT Γ-point phonons, permittivity and Born charges with their ground state (14 atoms, 4×4×4 k-mesh, 8×8×8 k-mesh for the field's response in a reduced basis): 66 s on 16 vCPUs (AMD EPYC)"}], "meta-GGAs": [{"method": "r²SCAN", "program": "our DFT code", "structure_from": "r²SCAN", "calculation": "the dielectric response", "qualified_as": {"refractive index": "of the electrons alone, at long wavelengths", "birefringence": "of the electrons alone, at long wavelengths; in size"}, "values": {"static permittivity": 12.6, "electronic permittivity": 6.37, "refractive index": 2.52, "birefringence": 0.0}, "vCPU_hours": 0.77, "longest_run": "Our DFT code, r²SCAN DFPT Γ-point phonons, permittivity and Born charges with their ground state (14 atoms, 4×4×4 k-mesh, 8×8×8 k-mesh for the field's response in a reduced basis): 2.9 min on 16 vCPUs (AMD EPYC)"}, {"method": "r²SCAN", "program": "VASP 6.6.1", "structure_from": "r²SCAN", "calculation": "the dielectric response", "qualified_as": {"refractive index": "of the electrons alone, at long wavelengths", "birefringence": "of the electrons alone, at long wavelengths; in size"}, "notes": ["VASP calculated the response to a field from finite fields, and the vibrations at Γ from displacements in r²SCAN, for the crystal as our DFT code relaxed it."], "values": {"static permittivity": 12.6, "electronic permittivity": 6.31, "refractive index": 2.51, "birefringence": 0.0}}, {"method": "r²SCAN", "program": "our DFT code", "structure_from": "r²SCAN+rVV10", "calculation": "the dielectric response", "qualified_as": {"refractive index": "of the electrons alone, at long wavelengths", "birefringence": "of the electrons alone, at long wavelengths; in size"}, "values": {"electronic permittivity": 6.35, "refractive index": 2.52, "birefringence": 0.0}, "vCPU_hours": 0.85, "longest_run": "Our DFT code, r²SCAN DFPT permittivity and Born charges with their ground state (14 atoms, 4×4×4 k-mesh, 8×8×8 k-mesh for the field's response in a reduced basis): 2.3 min on 16 vCPUs (AMD EPYC)", "time_is_shared_with": ["r²SCAN+rVV10"]}, {"method": "r²SCAN", "program": "our DFT code", "structure_from": "r²SCAN+D4", "calculation": "the dielectric response", "qualified_as": {"refractive index": "of the electrons alone, at long wavelengths", "birefringence": "of the electrons alone, at long wavelengths; in size"}, "values": {"electronic permittivity": 6.35, "refractive index": 2.52, "birefringence": 0.0}, "vCPU_hours": 0.65, "longest_run": "Our DFT code, r²SCAN DFPT permittivity and Born charges with their ground state (14 atoms, 4×4×4 k-mesh, 8×8×8 k-mesh for the field's response in a reduced basis): 99 s on 16 vCPUs (AMD EPYC)", "time_is_shared_with": ["r²SCAN+D4"]}, {"method": "r²SCAN+D3", "program": "our DFT code", "structure_from": "r²SCAN+D3", "calculation": "the dielectric response", "qualified_as": {"refractive index": "of the electrons alone, at long wavelengths", "birefringence": "of the electrons alone, at long wavelengths; in size"}, "caution": "Some of these results are doubtful; see the notes after them.", "values": {"static permittivity": 12.3, "electronic permittivity": 6.34, "refractive index": 2.52, "birefringence": 0.0}, "vCPU_hours": 0.79, "longest_run": "Our DFT code, r²SCAN+D3 DFPT Γ-point phonons, permittivity and Born charges with their ground state (14 atoms, 4×4×4 k-mesh, 8×8×8 k-mesh for the field's response in a reduced basis): 3.0 min on 16 vCPUs (AMD EPYC)"}, {"method": "r²SCAN+D4", "program": "our DFT code", "structure_from": "r²SCAN+D4", "calculation": "the dielectric response", "values": {"static permittivity": 12.4}, "vCPU_hours": 0.65, "longest_run": "Our DFT code, r²SCAN DFPT permittivity and Born charges with their ground state (14 atoms, 4×4×4 k-mesh, 8×8×8 k-mesh for the field's response in a reduced basis): 99 s on 16 vCPUs (AMD EPYC)", "time_is_shared_with": ["r²SCAN"]}, {"method": "r²SCAN+rVV10", "program": "our DFT code", "structure_from": "r²SCAN+rVV10", "calculation": "the dielectric response", "values": {"static permittivity": 12.3}, "vCPU_hours": 0.85, "longest_run": "Our DFT code, r²SCAN DFPT permittivity and Born charges with their ground state (14 atoms, 4×4×4 k-mesh, 8×8×8 k-mesh for the field's response in a reduced basis): 2.3 min on 16 vCPUs (AMD EPYC)", "time_is_shared_with": ["r²SCAN"]}], "hybrid functionals": [{"method": "B3LYP", "program": "our DFT code", "structure_from": "B3LYP", "calculation": "the dielectric response", "qualified_as": {"refractive index": "of the electrons alone, at long wavelengths", "birefringence": "of the electrons alone, at long wavelengths; in size"}, "caution": "Some of these results are doubtful; see the notes after them.", "values": {"static permittivity": 13.8, "electronic permittivity": 6.31, "refractive index": 2.51, "birefringence": 0.0}, "vCPU_hours": 3.1, "longest_run": "Our DFT code, B3LYP DFPT Γ-point phonons with their ground state (14 atoms, 16 k-points): 5.6 min on 16 vCPUs (AMD EPYC)"}, {"method": "HSE06", "program": "our DFT code", "structure_from": "HSE06", "calculation": "the dielectric response", "qualified_as": {"refractive index": "of the electrons alone, at long wavelengths", "birefringence": "of the electrons alone, at long wavelengths; in size"}, "caution": "Some of these results are doubtful; see the notes after them.", "values": {"static permittivity": 12.5, "electronic permittivity": 6.08, "refractive index": 2.47, "birefringence": 0.0}, "vCPU_hours": 5.5, "longest_run": "Our DFT code, HSE06 DFPT Γ-point phonons with their ground state (14 atoms, 3×3×3 k-mesh): 6.3 min on 32 vCPUs (AMD EPYC)"}, {"method": "HSE06+D3", "program": "our DFT code", "structure_from": "HSE06+D3", "calculation": "the dielectric response", "qualified_as": {"refractive index": "of the electrons alone, at long wavelengths", "birefringence": "of the electrons alone, at long wavelengths; in size"}, "caution": "Some of these results are doubtful; see the notes after them.", "values": {"static permittivity": 11.7, "electronic permittivity": 6.03, "refractive index": 2.46, "birefringence": 0.0}, "vCPU_hours": 3.4, "longest_run": "Our DFT code, HSE06 DFPT permittivity and Born charges with their ground state (14 atoms, 16 k-points): 4.2 min on 16 vCPUs (Intel Xeon)"}, {"method": "HSEsol", "program": "our DFT code", "structure_from": "HSEsol", "calculation": "the dielectric response", "qualified_as": {"refractive index": "of the electrons alone, at long wavelengths", "birefringence": "of the electrons alone, at long wavelengths; in size"}, "caution": "Some of these results are doubtful; see the notes after them.", "values": {"static permittivity": 12.1, "electronic permittivity": 6.17, "refractive index": 2.48, "birefringence": 0.0}, "vCPU_hours": 3.0, "longest_run": "Our DFT code, HSEsol DFPT Γ-point phonons with their ground state (14 atoms, 3×3×3 k-mesh): 2.7 min on 32 vCPUs (AMD EPYC)"}, {"method": "PBE0", "program": "our DFT code", "structure_from": "PBE0", "calculation": "the dielectric response", "qualified_as": {"refractive index": "of the electrons alone, at long wavelengths", "birefringence": "of the electrons alone, at long wavelengths; in size"}, "caution": "Some of these results are doubtful; see the notes after them.", "values": {"static permittivity": 12.4, "electronic permittivity": 6.03, "refractive index": 2.46, "birefringence": 0.0}, "vCPU_hours": 2.9, "longest_run": "Our DFT code, PBE0 DFPT Γ-point phonons with their ground state (14 atoms, 3×3×3 k-mesh): 3.2 min on 32 vCPUs (AMD EPYC)"}, {"method": "r²SCAN with independent particles and HSE06's gap", "program": "our DFT code", "structure_from": "r²SCAN", "calculation": "an absorption spectrum", "values": {"electronic permittivity": 6.19}, "vCPU_hours": 0.35, "longest_run": "Our DFT code, HSE06 single point with band energies (14 atoms, 3×3×3 k-mesh, bands at 4 k-points): 63 s on 16 vCPUs (Intel Xeon)", "time_is_shared_with": ["r²SCAN with independent particles and HSE06's gap, at 589 nm", "r²SCAN with independent particles and HSE06's gap, at long wavelengths"]}, {"method": "r²SCAN with independent particles and HSE06's gap, at 589 nm", "program": "our DFT code", "structure_from": "r²SCAN", "calculation": "an absorption spectrum", "qualified_as": {"birefringence": "in size"}, "values": {"refractive index": 2.66, "birefringence": 0.0}, "vCPU_hours": 0.35, "longest_run": "Our DFT code, HSE06 single point with band energies (14 atoms, 3×3×3 k-mesh, bands at 4 k-points): 63 s on 16 vCPUs (Intel Xeon)", "time_is_shared_with": ["r²SCAN with independent particles and HSE06's gap", "r²SCAN with independent particles and HSE06's gap, at long wavelengths"]}, {"method": "r²SCAN with independent particles and HSE06's gap, at long wavelengths", "program": "our DFT code", "structure_from": "r²SCAN", "calculation": "an absorption spectrum", "qualified_as": {"birefringence": "in size"}, "values": {"refractive index": 2.49, "birefringence": 0.0}, "vCPU_hours": 0.35, "longest_run": "Our DFT code, HSE06 single point with band energies (14 atoms, 3×3×3 k-mesh, bands at 4 k-points): 63 s on 16 vCPUs (Intel Xeon)", "time_is_shared_with": ["r²SCAN with independent particles and HSE06's gap", "r²SCAN with independent particles and HSE06's gap, at 589 nm"]}, {"method": "r²SCAN0", "program": "our DFT code", "structure_from": "r²SCAN0", "calculation": "the dielectric response", "qualified_as": {"refractive index": "of the electrons alone, at long wavelengths", "birefringence": "of the electrons alone, at long wavelengths; in size"}, "caution": "Some of these results are doubtful; see the notes after them.", "values": {"static permittivity": 11.9, "electronic permittivity": 5.75, "refractive index": 2.4, "birefringence": 0.0}, "vCPU_hours": 5.0, "longest_run": "Our DFT code, r²SCAN0 DFPT Γ-point phonons with their ground state (14 atoms, 3×3×3 k-mesh): 5.8 min on 32 vCPUs (AMD EPYC)"}, {"method": "r²SCANh", "program": "our DFT code", "structure_from": "r²SCANh", "calculation": "the dielectric response", "qualified_as": {"refractive index": "of the electrons alone, at long wavelengths", "birefringence": "of the electrons alone, at long wavelengths; in size"}, "caution": "Some of these results are doubtful; see the notes after them.", "values": {"static permittivity": 12.2, "electronic permittivity": 6.04, "refractive index": 2.46, "birefringence": 0.0}, "vCPU_hours": 4.9, "longest_run": "Our DFT code, r²SCANh DFPT Γ-point phonons with their ground state (14 atoms, 3×3×3 k-mesh): 6.3 min on 32 vCPUs (AMD EPYC)"}]}, "notes_on_the_results": {"notes_on_several_methods": [{"methods": ["LDA", "BLYP", "PBE", "PBEsol", "revPBE", "RPBE", "PBE+D3", "revPBE+D3", "r²SCAN in our DFT code, on the structure from r²SCAN", "r²SCAN+D3"], "note": "The k-mesh may be coarse for the vibrations. It wasn't refined further, since a small error in their forces would change the static permittivity by under 4%."}, {"methods": ["B3LYP", "HSE06", "HSE06+D3", "HSEsol", "PBE0", "r²SCAN0", "r²SCANh"], "note": "The field's k-mesh was a little too coarse. So the response is corrected by two thirds of the change that r²SCAN shows from that mesh to a converged one, since HSE06's electronic permittivity changed by about that share in our tests."}]}}